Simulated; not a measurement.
{"formula": "Ni2RhSe6", "space_group": "C2/m", "property": "relaxed structure and formation energy", "method": {"name": "r²SCAN+rVV10", "program": "dft", "known_error": "On layered crystals in our tests, it missed measured formation enthalpies by 0.08 eV per atom and volumes by 1.9% on average. Its competing phases and elements may have used any of our builds. Put on one zero, their energies agreed within 0.13 meV per atom in nine of ten, but about one magnetic run in fifty ended in another state."}, "notes": ["A learned potential took the relaxation's first steps, and DFT finished it. No distortion of lower symmetry was looked for, except any that an order of spins or orbitals brings, so the crystal may be unstable against one.", "The hull is built from a list of measured and predicted phases of these elements, in the same method. Most of those were relaxed by a learned potential and then loosely by DFT, which in a few left the potential's cell as it was.", "In our tests the cohesive energies of 22 transition metals missed by 0.4 eV per atom on average, and a compound carries its elements' errors in proportion.", "The states at the Fermi level are averaged over about 0.1 eV.", "A label such as Se1 counts that element's sites, in the structure's order.", "The formation energy is relative to ferromagnetic fcc Ni, fcc Rh and trigonal Se.", "Our list of phases has no other structure of this formula, so none was compared."], "values": {"formation_energy_eV_per_atom": -0.391, "energy_above_hull_meV_per_atom": 16, "cohesive_energy_eV_per_atom": 3.93, "band_gap_eV": 0.0, "states_at_fermi_level_per_eV_per_atom": 0.24, "unenhanced_sommerfeld_coefficient_mJ_per_K2_per_mol_of_atoms": 0.57, "density_g_per_cm3": 6.91, "volume_Å3_per_atom": 18.53, "magnetic_order": "none", "dimensions_of_bonding": 2, "is_polar": false, "nearest_neighbours_Å": {"Ni–Se": 2.37, "Rh–Se": 2.46}, "neighbours": {"Ni": "6 Se (1 at 2.37, 2 at 2.38 and 3 at 2.40 Å) [NiSe₆ octahedron, angles 82 to 98°]", "Rh": "6 Se (4 at 2.46 and 2 at 2.47 Å) [RhSe₆ octahedron, angles 82 to 98°]", "Se1": "3 Ni (1 at 2.37 and 2 at 2.38 Å)", "Se2": "2 Ni at 2.40 Å and 1 Rh at 2.47 Å", "Se3": "1 Ni at 2.40 Å and 2 Rh at 2.46 Å"}, "shortest_distances_of_other_pairs_Å": {"Ni–Ni": 3.55, "Rh–Rh": 3.59, "Ni–Rh": 3.62}, "lowest_mixture_of_other_formulas": [{"formula": "Rh3Se8", "space_group": "R-3", "share_of_atoms": 0.407, "formation_energy_eV_per_atom": -0.474, "structure_is_from": "the Materials Project"}, {"formula": "NiSe2", "space_group": "Pa-3", "share_of_atoms": 0.333, "formation_energy_eV_per_atom": -0.346, "structure_is_from": "the Materials Project"}, {"formula": "Ni3Se4", "space_group": "Fd-3m", "share_of_atoms": 0.259, "formation_energy_eV_per_atom": -0.378, "structure_is_from": "the Materials Project"}], "energy_above_that_mixture_meV_per_atom": 16}, "structure": {"cell": {"a": 11.784, "b": 3.591, "c": 7.928, "beta": 96.35}, "sites": [["Ni", "4i", 0.3302, 0, 0.6658], ["Rh", "2a", 0, 0, 0], ["Se", "4i", 0.1424, 0, 0.5222], ["Se", "4i", 0.1971, 0, 0.1426], ["Se", "4i", 0.4758, 0, 0.206]], "relaxed_in": "r²SCAN+rVV10", "before_relaxation": {"source": "a calculated one from the Alexandria database", "space_group": "C2/m", "cell": {"a": 11.93, "b": 3.639, "c": 7.976, "beta": 95.53}, "sites": [["Ni", "4i", 0.3303, 0, 0.6658], ["Rh", "2a", 0, 0, 0], ["Se", "4i", 0.144, 0, 0.524], ["Se", "4i", 0.1956, 0, 0.1406], ["Se", "4i", 0.4772, 0, 0.2077]]}}, "notes_on_the_results": {"notes": ["Through its 6 Se, Ni shares edges with 4 Ni and 2 Rh. Through its 6 Se, Rh shares edges with 4 Ni and 2 Rh.", "The strongest bonds, judged by their lengths, form layers, and the shortest contact between those is Se–Se at 3.24 Å.", "No lower state came from starting with parallel or opposed spins."]}, "run_times": {"relaxation_and_ground_state": ["The learned potential PET-OMat, first guess at the structure, which DFT may not use (9 atoms): 9 s on 4 vCPUs (AMD EPYC).", "r²SCAN+rVV10 single point (9 atoms, 60 k-points, spin-polarised): 16 s on 4 vCPUs (AMD EPYC).", "r²SCAN+rVV10 single point, 9 runs (light settings): from 6 s (9 atoms, 288 k-points) to 37 s (18 atoms, 144 k-points, spin-polarised) on 16 vCPUs (AMD EPYC), summing to 2.8 min.", "r²SCAN+rVV10 relaxation, 2 runs (9 atoms): 18 s (240 k-points, 8 steps) and 22 s (600 k-points, 5 steps) on 16 vCPUs (AMD EPYC).", "r²SCAN+rVV10 single point with band energies (9 atoms, 288 k-points, bands at 353 k-points): 15 s on 16 vCPUs (AMD EPYC).", "Together these used 61 vCPU-minutes."]}}